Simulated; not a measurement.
{"formula": "Rb3GeS3", "space_group": "C2/m", "property": "spin–orbit splittings at the band edges", "method": {"name": "r²SCAN with spin–orbit coupling", "program": "dft", "known_error": "In our tests on 11 semiconductors with no atom heavier than tellurium, r²SCAN's split-off energies were typically 5% under the measured ones (in Carrier and Wei, arXiv:cond-mat/0403409), while its gaps are usually too narrow, and its spin splittings have had only one test against measurement (Sakano et al., arXiv:1205.3005)."}, "notes": ["The bands, and so the gap, were made self-consistent with spin–orbit coupling, with no atom moved.", "The crystal has an inversion, which with time reversal keeps every level twofold, so no band's spins are split.", "Coordinates of k are in the reciprocal axes of the conventional cell.", "The remaining notes are on the crystal's structure and ground state.", "The gap in r²SCAN+rVV10 is typically 20 to 30% too narrow, by our tests."], "structure": {"cell": {"a": 8.951, "b": 12.736, "c": 8.339, "beta": 115.68}, "sites": [["Rb", "4e", 0.25, 0.25, 0], ["Rb", "4h", 0, 0.1684, 0.5], ["Rb", "4i", 0.2788, 0, 0.3152], ["Ge", "4i", 0.3842, 0, 0.8473], ["S", "4i", 0.1398, 0, 0.8606], ["S", "8j", 0.0953, 0.3568, 0.2957]], "relaxed_in": "r²SCAN+rVV10", "starting_structure": "a calculated one, made by putting other elements into a structure from the Materials Project or the Crystallography Open Database and relaxing it with the learned potential PET-OMat"}, "values": {"r²SCAN_gap_without_the_coupling_eV": 2.77, "r²SCAN_gap_with_the_coupling_eV": 2.77, "valence_top_at": "near k = (0.27, 1, −0.06)", "conduction_bottom_at": "near k = (0.29, 0, 0.33)", "valence_spin_splitting_meV": 0, "valence_spin_splitting_coefficient_α_eV_Å": 0, "conduction_spin_splitting_meV": 0, "conduction_spin_splitting_coefficient_α_eV_Å": 0}, "ground_state": {"method": "r²SCAN+rVV10", "program": "dft", "energy_above_hull_meV_per_atom": 0, "magnetic_order": "none"}, "notes_on_the_results": {"notes": ["Without the coupling, neither edge is a threefold level that lies clear of the other bands, so no split-off energy is given."]}, "run_times": {"this_property": ["r²SCAN single point, 2 runs (14 atoms): 10 s (3×3×3 k-mesh) and 32 s (84 k-points) on 4 vCPUs (Intel Xeon).", "r²SCAN single point with band energies, 2 runs (14 atoms, 3×3×3 k-mesh): 7 s (bands at 30 k-points) and 12 s (bands at 76 k-points) on 16 vCPUs.", "r²SCAN single point with band energies (14 atoms, 3×3×3 k-mesh, bands at 20 k-points): 23 s on 4 vCPUs (Intel Xeon).", "r²SCAN+SOC single point with band energies (14 atoms, 3×3×3 k-mesh, with a search for the band edges over many further k-points): 34 s on 16 vCPUs (Intel Xeon).", "Together these used 18 vCPU-minutes."]}}